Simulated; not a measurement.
{"title": "SiH₂(g) + H* → SiH₃*, at a surface Ge atom on H-covered Ge(001)-2×1", "sort": "insertion in a surface bond", "process": "epitaxy on Ge from the vapour, or its doping, pretreatment or contamination", "equation": "SiH₂(g) + H* → SiH₃*", "surface": "H-covered Ge(001)-2×1: rows of dimers, eight to a cell. Each dangling bond bears H. The site is a surface Ge atom. In the equation, * marks a group on the surface.", "molecules": ["silylene"], "series": [{"series": "insertion in a surface bond, as the crystal changes (reaction: SiH₂(g) + H* → SiH₃*; face: (001)-2×1; cover of the other sites: H)", "what_changes": "the crystal", "here": "Ge, at a surface Ge atom"}, {"series": "insertion in a surface bond, as the reaction changes (crystal: Ge; face: (001)-2×1; cover of the other sites: H; at a surface Ge atom)", "what_changes": "the reaction", "here": "SiH₂(g) + H* → SiH₃*"}, {"series": "insertion in a surface bond, as the face changes (reaction: SiH₂(g) + H* → SiH₃*; crystal: Ge; cover of the other sites: H; at a surface Ge atom)", "what_changes": "the face", "here": "(001)-2×1"}, {"series": "insertion in a surface bond, as the site's atoms change (reaction: SiH₂(g) + H* → SiH₃*; crystal: Ge; face: (001)-2×1; cover of the other sites: H)", "what_changes": "the site's atoms", "here": "at a surface Ge atom"}], "method": {"slab": "The slab has 7 atomic layers, and was built at the bulk's r²SCAN+rVV10 lattice constants. Its lowest two layers are held, as is the underside's ending of H. The top's reconstruction and cover were chosen, and weren't tested against others. For this record DFT relaxed all but the 64 held atoms of the slab's 160 (Ge₁₁₂H₄₈), in a periodic cell of 16.00 by 16.00 Å at 90° (2.56 nm²) that is 27.5 Å high.", "dft": "Plane-wave PAW DFT in our DFT code, with a cutoff of 510 eV (around which the plane waves fade out), the single k-point (0.25, 0.25), Gaussian smearing of 0.02 eV and a dipole correction. Each gas is one molecule in a box, at the same cutoff. Structures were converged on r²SCAN+rVV10's own forces, to 0.03 eV/Å unless a doubt says otherwise, by our optimiser, in which a learned potential only chooses the next point. Each energy is then a single point with a search for lower electronic states, magnetic ones included. The values in HSE06-D3(BJ), rev-vdW-DF2, RPBE and ωB97M-V are such single points on r²SCAN+rVV10's structures, and not those methods' own minima or saddles. RPBE has no dispersion term, so can put a state that dispersion binds, as it does a large adsorbed molecule, far too high.", "search": "Paths were searched with the potential PET-MAD (PET-MAD-S 1.6, learned from r²SCAN without spin), with D3(BJ) added. From 1 choice of reacting atoms it relaxed 80 poses with the bonds half made, tried to climb from 16 of them to saddles, and drove the bonds from 10 other starts, and found 8 paths, repeats included. One of the lowest paths was then tried in DFT. A lower path, or another reaction altogether, may exist. Any barrier between the gas and the path's start wasn't searched for in DFT.", "clusters": "A value “on a cluster” is the slab's in ωB97M-V, plus the named method's less ωB97M-V's on H12Ge4Si, which is cut from each structure around the reacting atoms, with H on its 8 cut bonds. A gas is its own cluster. Those runs are our DFT code's, all-electron and scalar-relativistic, with the functionals in x2c-TZVPPall with added diffuse functions, and with no counterpoise correction. CCSD(T) is on restricted Hartree–Fock orbitals, with a frozen core and frozen natural orbitals, in x2c-TZVPPall, and MP2 adds the step to x2c-QZVPPall with diffuse functions, without extrapolating. Whatever the cluster leaves out, such as most of a molecule's binding by dispersion, stays the hybrid's. As a test of the cut, the change from r²SCAN+rVV10 to ωB97M-V in the reaction energy differs by 0.04 eV between cluster and slab, or 1% of that value.", "zero_point_terms": "They are harmonic, from the vibrations of 9 atoms at and around the reacting bonds, with all the others held. Each is for r²SCAN+rVV10's own states, and needn't suit a method whose value is between others."}, "known_errors": ["This sort of step hasn't been checked against measurements. Where 17 of our saddles' energies from the gas were set against experiments, mostly for small molecules on silicon and metals, r²SCAN+rVV10 was off by 0.38 eV on average (70% of their mean size), and too low in 16. On the same structures the error was 0.30 eV (55%) in rev-vdW-DF2, 0.28 eV (51%) in RPBE.", "In 94 random steps of this kind, a second search with two to four times the tries found a path more than 0.1 eV lower, or one with no barrier, in 6, where barriers averaged 1.0 eV. Six slower ones hadn't ended, and neither search can find a mechanism that wasn't among its routes.", "On our structures, mostly of non-metals, VASP's single points repeated 133 of r²SCAN+rVV10's barriers to 0.008 eV on average (1% of their mean size), and 159 reaction energies to 0.012 eV (1%). A finer k-mesh moved such values by under 0.01 eV on average (under 1%), and by 0.17 eV at most.", "Energies are electronic ones, extrapolated to no smearing, with no zero-point, thermal or entropy terms and no spin–orbit coupling. They hold for this slab and coverage, and the slab's size wasn't varied for this case."], "doubts": ["Some of these results are doubtful; see the notes after them."], "reacting_bonds": {"site_and_mechanism": "the Si atom enters the Ge–H bond", "bonds_to_form": ["Si161–Ge11", "Si161–H159"], "bonds_to_break": ["Ge11–H159"]}, "outcome": "No barrier was found along this path. DFT followed it downhill to the reacted state. It starts 0.13 eV below the reactants apart, with the gas's nearest atom 3.3 Å from one of the surface's.", "values": [{"quantity": "barrier from the path's start to its end", "definition": "No saddle was found, in r²SCAN+rVV10. The other methods didn't test that.", "eV": {"r²SCAN+rVV10": 0.0}}, {"quantity": "reaction energy", "definition": "The energy of the path's end less that of the reactants apart. It's negative where the step releases energy. The product is the minimum in which this path ends, and may not be the lowest.", "eV": {"r²SCAN+rVV10": -3.11, "CCSD(T) on a cluster": -2.88, "HSE06-D3(BJ)": -3.16, "rev-vdW-DF2": -2.87, "RPBE": -2.6, "ωB97M-V": -2.82}, "agreement": "The slab's 4 methods with dispersion agree on the sign, and span 0.34 eV, or 11% of r²SCAN+rVV10's value. RPBE, without dispersion, has the same sign as r²SCAN+rVV10.", "zero_point_term_to_add_eV": {"r²SCAN+rVV10": 0.16}}], "states": {"about": "All of these are r²SCAN+rVV10's, unless a key names another method. An atom's number is its place in the cell, and a bonded neighbour is any atom within about 1.3 times the sum of the covalent radii, which at a saddle can be a mere contact. Energies count from the surface before the step, with any arriving gas far away. Stiff vibrations are the harmonic ones above 1300 cm⁻¹, of the atoms around the reacting bonds alone. Bader's charges are left out where their basins were doubtful, and on a slab with covalent bonds between like atoms, where their signs can mislead. Löwdin's are on another scale, and are too positive by the electrons that their orbitals miss, as their mean shows. A slab's gap and edges are those of the whole thin slab at its k-points, surface states and underside included, so they aren't the material's own. Those points omit Γ, so they can overstate even the slab's gap, and serve only to compare states. Where a molecule has no bound empty level, its LUMO is a state of its box. The dipole is the whole cell's, and is positive where its positive end is on top.", "in_order": [{"state": "the surface before the step", "is": "a minimum", "lengths_Å": {"Ge11–H159": 1.54}, "stiff_vibrations_per_cm": [2048, 2054], "bonded_neighbours_Å": {"Ge11": "H159 1.54, Ge23 2.45, Ge27 2.45, Ge12 2.50", "H159": "Ge11 1.54"}, "loewdin_charges_e": {"Ge11": 0.1, "H159": -0.02, "mean of all atoms": 0.03}, "gap_eV": {"r²SCAN+rVV10": 1.78, "HSE06-D3(BJ)": 2.17}, "band_edges_from_the_vacuum_eV": {"r²SCAN+rVV10": {"highest_filled": -5.12, "lowest_empty": -3.34}, "HSE06-D3(BJ)": {"highest_filled": -5.29, "lowest_empty": -3.12}}, "dipole_e_Å": 0.2}, {"state": "the arriving gas", "is": "a molecule of SiH₂", "stiff_vibrations_per_cm": [2040, 2044], "bonded_neighbours_Å": {"Si161": "H163 1.52, H162 1.52"}, "loewdin_charges_e": {"Si161": 0.29, "mean of all atoms": 0.05}, "homo_lumo_gap_eV": {"r²SCAN+rVV10": 2.58, "HSE06-D3(BJ)": 3.01}}, {"state": "the path's start", "is": "no minimum, but the point from which DFT's free relaxation began, as the potential's search placed it", "energy_eV": -0.13, "lengths_Å": {"Si161–Ge11": 4.44, "Si161–H159": 3.29, "Ge11–H159": 1.55}}, {"state": "the path's end", "is": "a minimum", "energy_eV": -3.11, "lengths_Å": {"Si161–Ge11": 2.37, "Si161–H159": 1.48, "Ge11–H159": 3.21}, "stiff_vibrations_per_cm": [2044, 2202, 2217, 2220], "bonded_neighbours_Å": {"Ge11": "Si161 2.37, Ge23 2.45, Ge27 2.46, Ge12 2.50", "H159": "Si161 1.48", "Si161": "H159 1.48, H162 1.48, H163 1.49, Ge11 2.37"}, "loewdin_charges_e": {"Ge11": -0.03, "H159": -0.06, "Si161": 0.44, "mean of all atoms": 0.03}, "gap_eV": {"r²SCAN+rVV10": 1.78, "HSE06-D3(BJ)": 2.17}, "dipole_e_Å": 0.2}]}, "structures": {"about": "Positions in Å of the reacting groups and the atoms that hold them, with the vacuum along +z. The slab is periodic in its plane, so two bonded atoms may be printed a cell apart. The minima and saddles are r²SCAN+rVV10's.", "the path's start": "Ge11 8.77 8.00 15.35; Ge12 11.26 8.00 15.34; Ge23 8.13 6.00 14.08; Ge27 8.12 10.00 14.08; H159 8.26 7.98 16.81; Si161 9.58 6.56 19.47; H162 9.89 7.83 20.25; H163 8.66 6.07 20.58", "the path's end": "Ge11 8.74 8.00 15.35; Ge12 11.24 8.00 15.33; Ge23 8.12 6.01 14.06; Ge27 8.12 10.00 14.07; H159 8.24 9.14 18.31; Si161 7.90 7.91 17.57; H162 8.47 6.74 18.27; H163 6.42 7.77 17.52"}, "notes_on_the_results": {"doubts": ["The single point of the arriving gas has a force of 0.24 eV/Å, where the run that made its structure had 0.01."]}, "run_times": ["relaxations with the learned potential PET-MAD and D3(BJ) (160 atoms): 31 s on 8 vCPUs (AMD EPYC).", "search for the step's paths with the learned potential PET-MAD and D3(BJ) (163 atoms): 1,634 s on 16 vCPUs (Intel Xeon).", "r²SCAN+rVV10 relaxation in our DFT code, with the learned potential PET-MAD choosing the steps (160 atoms): 102 s on 16 vCPUs (AMD EPYC).", "r²SCAN+rVV10 single point in our DFT code, with a search for lower electronic states, 3 runs (160 to 163 atoms): 247 to 1,255 s each on 16 vCPUs (AMD EPYC).", "r²SCAN+rVV10 relaxation of a molecule in our DFT code, with the learned potential PET-MAD choosing the steps (3 atoms): 16 s on 8 vCPUs (AMD EPYC).", "r²SCAN+rVV10 single point of a molecule in our DFT code, with a search for lower electronic states (3 atoms): 55 s on 8 vCPUs (AMD EPYC).", "r²SCAN+rVV10 search for saddles and their ends in our DFT code, with the learned potential PET-MAD choosing the steps (163 atoms): 759 s on 16 vCPUs (AMD EPYC).", "rev-vdW-DF2 single point of a molecule in our DFT code, with a search for lower electronic states (3 atoms): 14 s on 8 vCPUs (AMD EPYC).", "RPBE single point of a molecule in our DFT code, with a search for lower electronic states (3 atoms): 8 s on 8 vCPUs (AMD EPYC).", "HSE06-D3(BJ) single point of a molecule in our DFT code, with a search for lower electronic states (3 atoms): 20 s on 8 vCPUs (AMD EPYC).", "ωB97M-V single point of a molecule in our DFT code, with a search for lower electronic states (3 atoms): 45 s on 8 vCPUs (AMD EPYC).", "rev-vdW-DF2 single point in our DFT code, with a search for lower electronic states, 2 runs (160 to 163 atoms): 142 to 171 s each on 16 vCPUs (AMD EPYC).", "RPBE single point in our DFT code, with a search for lower electronic states, 2 runs (160 to 163 atoms): 141 to 260 s each on 16 vCPUs (AMD EPYC).", "HSE06-D3(BJ) single point in our DFT code, with a search for lower electronic states, 2 runs (160 to 163 atoms): 37 to 40 s each on one H200.", "ωB97M-V single point in our DFT code, with a search for lower electronic states, 2 runs (160 to 163 atoms): 113 to 122 s each on one H200.", "r²SCAN+rVV10 force constants by finite differences in our DFT code, 2 runs (160 to 163 atoms): 910 to 1,496 s each on 16 vCPUs (AMD EPYC).", "r²SCAN+rVV10 force constants by finite differences in our DFT code (3 atoms): 43 s on 8 vCPUs (AMD EPYC).", "single points of a molecule or a capped cluster in HSE06-D3(BJ), ωB97M-V, r²SCAN+rVV10, in a triple-zeta basis, in our DFT code, 3 runs (3 to 17 atoms): 4 to 13 s each on 8 vCPUs (AMD EPYC).", "CCSD(T) of a molecule or a capped cluster in a triple-zeta basis, with MP2 in a quadruple-zeta one, in our DFT code, 2 runs (14 to 17 atoms): 45 to 78 s each on 16 vCPUs (AMD EPYC).", "CCSD(T) of a molecule or a capped cluster in a triple-zeta basis, with MP2 in a quadruple-zeta one, in our DFT code (3 atoms): 5 s on 8 vCPUs (AMD EPYC)."]}